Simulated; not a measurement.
{"formula": "Th2H2TeS2", "space_group": "R-3m", "property": "band gap", "method": {"name": "HSE06, without phonons or spin–orbit coupling, but for the values that name the coupling", "program": "dft", "known_error": "In our tests on 150 semiconductors to which it gave 1 to 4 eV, HSE06 missed the measured gap by 0.3 eV on average, and was up to about 1 eV too narrow in ionic ones."}, "notes": ["HSE06's band edges were sought on its k-mesh, at points where the ground state's bands lie at or near their edges, and where its own levels pointed to a narrower gap. So a place that symmetry doesn't fix is usually taken from those bands, and is only rough.", "The change that spin–orbit coupling makes to the gap is from HSE06 made self-consistent with it.", "In our tests on 16 gaps under 4 eV, HSE06 with the coupling was 0.2 eV narrower than measured on average, and it can be 1 eV narrower in an ionic crystal.", "Coordinates of k are in the reciprocal axes of the conventional cell."], "values": {"band_gap_eV": 3.41, "gap_type": "indirect", "valence_top_at": "near k = (0.19, 0.2, 1.45)", "conduction_bottom_at": "zone-boundary point k = (0, 0.5, 1)", "least_direct_gap_eV": 3.47, "least_direct_gap_at": "Γ", "band_gap_with_spin_orbit_eV": 3.15, "gap_type_with_spin_orbit": "direct, or nearly so", "least_direct_gap_with_spin_orbit_eV": 3.15}, "structure": {"cell": {"a": 4.079, "c": 31.598}, "sites": [["Th", "6c", 0, 0, 0.2595], ["H", "6c", 0, 0, 0.3995], ["Te", "3a", 0, 0, 0], ["S", "6c", 0, 0, 0.1202]], "relaxed_in": "r²SCAN+rVV10", "starting_structure": "a calculated one from the Alexandria database"}, "ground_state": {"method": "r²SCAN+rVV10", "program": "dft", "energy_above_hull_meV_per_atom": 47, "band_gap_eV": 2.96, "band_gap_with_spin_orbit_eV": 2.77, "magnetic_order": "none"}, "run_times": {"this_property": ["HSE06 single point with band energies, 2 runs (7 atoms): 6 s (32 k-points, bands at 1 k-point) and 25 s (100 k-points, bands at 5 k-points) on 16 vCPUs (Intel Xeon).", "HSE06+SOC single point with band energies (7 atoms, 32 k-points, bands at 1 k-point): 45 s on 16 vCPUs (Intel Xeon).", "Together these used 20 vCPU-minutes."]}}